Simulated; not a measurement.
{"fragment": "CHCCHCHCHC", "formula": "C6H4", "face": "CsCl-type RuSi(110)", "about": "Part of a network of reactions for the thermal atomic layer deposition of RuSi on itself. The slab was cut from the crystal at rev-vdW-DF2's lattice (a = 2.931 Å), and is 6.3 Å thick, with its lowest 50% of atoms held and Ru and Si outermost. In rev-vdW-DF2 it had the lowest surface energy of 8 endings of 5 low-index faces that aren't polar, each in its smallest cell, at chemical potentials midway between those of the film's equilibria with its two neighbouring solids. In rev-vdW-DF2's tests of this slab with Cl, CO and an adatom, a finer k-mesh than the energies' moved an energy of adsorption by up to 0.03 eV (1.5%), a wider cell (where the site was the same) by 0.02 eV (1.1%), and more held layers by 0.04 eV (2.2%), where the percentages are of those energies' mean size. The film is taken to be this form of the crystal, though it may grow in another, or be amorphous.", "method": "Plane-wave PAW DFT. rev-vdW-DF2 made the structures and vibrations, from starts that learned potentials proposed, and r²SCAN+rVV10, optB88-vdW and RPBE are single points on those structures. optB88-vdW is close kin to rev-vdW-DF2, so their agreement shows little, and RPBE has no dispersion, so it binds large fragments too weakly. A star marks what is adsorbed. Each fragment is alone in its cell on a clean face, where a film that grows is crowded and rough. Energies are electronic, with no zero-point energy unless they say so. The slab is Ru32Si32, with its lowest 32 atoms held, in a cell of 0.97 nm² by 22.5 Å, with a dipole correction. Its k-mesh is 2×2 shifted for structures and 3×3 for energies, which are extrapolated from a Gaussian smearing of 0.2 eV. Each energy had a search for lower electronic states. rev-vdW-DF2's also tested for a magnet, and the other methods have spin only where it found one. Free molecules and solids were relaxed in rev-vdW-DF2 too, in cells and meshes of their own, and each method has one cutoff for them and the slab. Atoms count as bonded within 1.22 times the sum of their covalent radii plus 0.1 Å, and hollows of different stacking aren't told apart. Wavenumbers are with the slab held still, so by the reduced mass the stretch of a bond to one of its atoms is too low, by up to about half where that atom is much the lighter.", "search": "The learned potential PET-MAD relaxed 112 starts, which were made by docking it at random sites. It then tried 96 changes to the lowest. Another learned potential relaxed 144 more starts. DFT relaxed 5 of the proposed structures.", "known_errors": ["Against 9 binding energies of H, O and small molecules on Ru, Rh and Ir, derived from measurements, the mean absolute error was 0.33 eV (29% of the mean size) in rev-vdW-DF2, 0.49 (43%) in r²SCAN+rVV10, 0.33 (29%) in optB88-vdW and 0.29 (25%) in RPBE. In rev-vdW-DF2, all of them were too strong. RPBE's error is mostly that of NH₃ and two alkanes, which it binds too weakly or not at all. In rev-vdW-DF2, 7 differences between them of over 0.2 eV (0.61 on average) were 25% off, and 100% had the right sign. So rev-vdW-DF2 missed our pass mark (0.2 eV and 25%, with differences under 50% off and 85% right in sign). Trends between faces are barely tested. No measured case had a halogen, a precursor or a large ligand, or was on Mo or a compound.", "A random 75 early fragments were searched again, about three times as hard and from another seed. In rev-vdW-DF2 that found a state over 0.1 eV lower (3% of a mean formation energy) in 6 of them, by at most 0.8 eV. The larger ones among them had had about 50 to 65 starts on PET-MAD, where later ones have 112."], "first_starts_that_became_something_else_on_PET-MAD": {"cyclo[C(CH)CCHCHCH]*": 4, "cyclo[CCHCCHCHCH]*": 3, "CHCCHCHCCH*": 2, "[CH]1[CH][C]2[CH][C]2[CH]1*": 1}, "formation_energy_eV": {"reaction": "6 CH4(g) → CHCCHCHCHC* + 10 H2(g)", "rev-vdW-DF2": 7.5, "r²SCAN+rVV10": 8.46, "optB88-vdW": 7.52, "RPBE": 9.51, "range": "2.01 eV, 24% of their mean size (0.96 eV without RPBE)", "signs": "agree"}, "in_rev-vdW-DF2": {"bonded": "C to 2 Ru and 1 Si; C to 1 Ru; C to 1 Ru and 1 Si (×2)", "bonds_to_the_slab_Å": {"C1–Si(s)": [1.82], "C1–Ru(s)": [2.06, 2.13], "C2–Ru(s)": [2.49], "C8–Ru(s)": [2.08], "C8–Si(s)": [2.26], "C9–Si(s)": [2.0], "C9–Ru(s)": [2.17]}, "own_bonds_Å": {"C1–C2": 1.4, "C2–C4": 1.44, "C4–C6": 1.38, "C6–C8": 1.43, "C8–C9": 1.4}, "bader_charge_e": -1.84, "bader_charges_e": {"C1": -1.03, "C2": -0.06, "C4": -0.01, "C6": -0.01, "C8": -0.25, "C9": -0.64}, "work_function_eV": {"clean": 5.14, "with_it": 4.51}, "d_band_centre_of_the_bonded_atoms_when_clean_eV": -1.33, "largest_move_of_a_slab_atom_Å": 0.32, "wavenumbers_cm-1": "94 164 207 269 316 381 387 438 506 554 575 635 723 764 789 833 932 971 1041 1091 1187 1223 1303 1377 1431 1504 2982 3027 3032 3078", "poses_and_their_eV_above_it_on_the_structures_mesh": [["C to 2 Ru and 1 Si; C to 1 Ru; C to 1 Ru and 1 Si; C to 2 Ru", 0.0], ["C to 2 Ru and 1 Si; C to 1 Ru; C to 1 Ru and 1 Si (×2)", 0.0], ["C to 1 Ru and 2 Si; C to 1 Ru; C to 1 Ru and 1 Si (×2)", 0.29], ["C to 2 Ru and 1 Si; C to 1 Ru; C to 1 Ru and 1 Si (×2)", 0.33]], "structure_Å": "C1 0.00 0.00 1.04; C2 -0.75 -0.26 2.20; H3 -0.75 -1.27 2.61; C4 -1.18 0.79 3.08; H5 -1.74 0.49 3.97; C6 -0.80 2.11 2.97; H7 -1.03 2.79 3.80; C8 -0.10 2.65 1.85; C9 0.51 3.90 1.75; H10 0.63 4.59 2.60; Si(s) 1.17 -0.93 0.00; Ru(s) -1.71 -0.60 -0.07; Ru(s) -0.02 1.76 -0.03; Si(s) -0.84 4.10 0.29; Ru(s) 1.71 4.01 -0.06"}, "run_times": ["a search for a fragment's poses with the learned potential PET-MAD (74 atoms): 484 s on 16 vCPUs (AMD EPYC).", "relaxations with a learned potential, and not DFT (74 atoms): 23 s on one shared H100.", "rev-vdW-DF2 relaxation of a slab, 6 runs (64 to 74 atoms): 22 to 72 s each on 16 vCPUs (AMD EPYC).", "rev-vdW-DF2 single point on a slab, with a search for lower electronic states, 4 runs (64 to 74 atoms): 13 to 160 s each on 16 vCPUs (AMD EPYC).", "r²SCAN+rVV10 single point on a slab, with a search for lower electronic states, 2 runs (64 to 74 atoms): 57 to 183 s each on 16 vCPUs (AMD EPYC).", "optB88-vdW single point on a slab, with a search for lower electronic states, 2 runs (64 to 74 atoms): 25 to 40 s each on 16 vCPUs (AMD EPYC).", "RPBE single point on a slab, with a search for lower electronic states, 2 runs (64 to 74 atoms): 15 to 35 s each on 16 vCPUs (AMD EPYC).", "rev-vdW-DF2 force constants of an adsorbate by finite differences in the DFT code, 2 runs (74 atoms): 286 to 337 s each on 16 vCPUs (AMD EPYC)."]}